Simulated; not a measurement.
{"formula": "Sc6Ni18Si11", "space_group": "Immm", "property": "relaxed structure and formation energy", "method": {"name": "r²SCAN", "program": "dft", "known_error": "On alloys and other crystals with few anions or none in our tests, it missed measured formation enthalpies by 0.05 eV per atom and volumes by 1.5% on average. Its competing phases and elements may have used any of our builds. Put on one zero, their energies agreed within 0.13 meV per atom in nine of ten, but about one magnetic run in fifty ended in another state."}, "notes": ["A learned potential took the relaxation's first steps, and DFT finished it. No distortion of lower symmetry was looked for, except any that an order of spins or orbitals brings, so the crystal may be unstable against one.", "The hull is built from a list of measured and predicted phases of these elements, in the same method. Most of those were relaxed by a learned potential and then loosely by DFT, which in a few left the potential's cell as it was.", "In our tests the cohesive energies of 22 transition metals missed by 0.4 eV per atom on average, and a compound carries its elements' errors in proportion.", "The states at the Fermi level are averaged over about 0.1 eV.", "A label such as Sc1 counts that element's sites, in the structure's order.", "The formation energy is relative to hcp Sc (ferromagnetic in r²SCAN, unlike the real metal; the moments lower that metal by about 40 meV per Sc atom), ferromagnetic fcc Ni and diamond Si.", "Our list of phases has no other structure of this formula, so none was compared."], "structure": {"cell": {"a": 7.978, "b": 12.153, "c": 17.785}, "sites": [["Sc", "4i", 0, 0, 0.1298], ["Sc", "4i", 0, 0, 0.3109], ["Sc", "8l", 0, 0.3155, 0.285], ["Sc", "8n", 0.2048, 0.3176, 0], ["Ni", "4g", 0, 0.1179, 0], ["Ni", "4j", 0.5, 0, 0.0689], ["Ni", "8l", 0, 0.1724, 0.4211], ["Ni", "8l", 0, 0.4001, 0.1133], ["Ni", "8m", 0.2316, 0, 0.4244], ["Ni", "8m", 0.3324, 0, 0.2902], ["Ni", "16o", 0.1706, 0.1557, 0.2175], ["Ni", "16o", 0.2235, 0.353, 0.4162], ["Si", "2c", 0.5, 0.5, 0], ["Si", "2d", 0.5, 0, 0.5], ["Si", "4e", 0.2325, 0, 0], ["Si", "4h", 0, 0.3261, 0.5], ["Si", "8l", 0, 0.2173, 0.1167], ["Si", "8m", 0.3226, 0, 0.1684], ["Si", "16o", 0.243, 0.1679, 0.343]], "relaxed_in": "r²SCAN", "before_relaxation": {"source": "a calculated one from the Materials Project", "space_group": "Immm", "cell": {"a": 8.025, "b": 12.227, "c": 17.921}, "sites": [["Sc", "4i", 0, 0, 0.1297], ["Sc", "4i", 0, 0, 0.3102], ["Sc", "8l", 0, 0.3164, 0.285], ["Sc", "8n", 0.204, 0.3175, 0], ["Ni", "4g", 0, 0.1182, 0], ["Ni", "4j", 0.5, 0, 0.0688], ["Ni", "8l", 0, 0.1725, 0.4206], ["Ni", "8l", 0, 0.3996, 0.1131], ["Ni", "8m", 0.2305, 0, 0.4244], ["Ni", "8m", 0.333, 0, 0.2902], ["Ni", "16o", 0.1695, 0.1557, 0.2178], ["Ni", "16o", 0.2226, 0.3523, 0.4157], ["Si", "2c", 0.5, 0.5, 0], ["Si", "2d", 0.5, 0, 0.5], ["Si", "4e", 0.2326, 0, 0], ["Si", "4h", 0, 0.3255, 0.5], ["Si", "8l", 0, 0.2168, 0.1166], ["Si", "8m", 0.322, 0, 0.1683], ["Si", "16o", 0.2422, 0.168, 0.3431]]}}, "values": {"formation_energy_eV_per_atom": -0.768, "energy_above_hull_meV_per_atom": 0, "cohesive_energy_eV_per_atom": 5.32, "band_gap_eV": 0.0, "states_at_fermi_level_per_eV_per_atom": 0.39, "unenhanced_sommerfeld_coefficient_mJ_per_K2_per_mol_of_atoms": 0.91, "density_g_per_cm3": 6.3, "volume_Å3_per_atom": 12.32, "magnetic_order": "none", "dimensions_of_bonding": 3, "is_polar": false, "nearest_neighbours_Å": {"Ni–Si": 2.17, "Sc–Ni": 2.62, "Sc–Si": 2.65}, "neighbours": {"Sc1": "6 Si (2 at 2.65, 2 at 2.66 and 2 at 2.96 Å), 10 Ni (2 at 2.72, 4 at 2.80 and 4 at 2.95 Å) and 1 Sc at 3.22 Å", "Sc2": "10 Ni at 2.68 to 2.87 Å, 4 Si at 2.87 Å and 1 Sc at 3.22 Å", "Sc3": "10 Ni at 2.65 to 3.22 Å and 7 Si at 2.78 to 3.22 Å", "Sc4": "9 Ni at 2.62 to 2.93 Å, 7 Si at 2.75 to 3.23 Å and 1 Sc at 3.27 Å", "Ni1": "4 Si (2 at 2.34 and 2 at 2.40 Å), 5 Ni (4 at 2.69 and 1 at 2.87 Å) and 4 Sc (2 at 2.72 and 2 at 2.93 Å)", "Ni2": "6 Si (2 at 2.27, 2 at 2.44 and 2 at 2.46 Å) and 5 Ni (1 at 2.45 and 4 at 2.54 Å)", "Ni3": "4 Si (1 at 2.34, 2 at 2.39 and 1 at 2.52 Å), 4 Sc (2 at 2.74, 1 at 2.87 and 1 at 2.98 Å) and 5 Ni (2 at 2.79, 1 at 2.80 and 2 at 2.83 Å)", "Ni4": "4 Si (1 at 2.22, 2 at 2.34 and 1 at 2.35 Å), 5 Ni (1 at 2.43, 2 at 2.49 and 2 at 2.55 Å) and 3 Sc (2 at 2.78 and 1 at 3.22 Å) [icosahedron]", "Ni5": "4 Si (1 at 2.28, 2 at 2.50 and 1 at 2.53 Å), 6 Ni at 2.52 to 2.79 Å and 3 Sc (2 at 2.64 and 1 at 2.74 Å)", "Ni6": "3 Si (1 at 2.17 and 2 at 2.36 Å), 6 Ni at 2.49 to 2.67 Å and 3 Sc (1 at 2.68 and 2 at 2.93 Å)", "Ni7": "4 Si at 2.31 to 2.50 Å, 4 Ni at 2.53 to 2.86 Å and 4 Sc at 2.65 to 2.86 Å", "Ni8": "5 Si at 2.35 to 2.60 Å, 5 Ni at 2.53 to 2.98 Å and 3 Sc (1 at 2.62, 1 at 2.95 and 1 at 2.97 Å)", "Si1": "8 Ni (4 at 2.28 and 4 at 2.52 Å) [cube]", "Si2": "8 Ni (4 at 2.35 and 4 at 2.53 Å) and 4 Sc at 2.75 Å [icosahedron]", "Si3 and Si4": "8 Ni at 2.34 to 2.46 Å and 2 Sc at 2.93 to 2.96 Å", "Si5": "6 Ni at 2.22 to 2.44 Å, 2 Si at 2.58 Å and 3 Sc (1 at 2.65 and 2 at 2.91 Å)", "Si6": "6 Ni at 2.17 to 2.41 Å and 3 Sc (1 at 2.66 and 2 at 2.78 Å)", "Si7": "7 Ni at 2.31 to 2.60 Å, 1 Si at 2.58 Å and 4 Sc at 2.83 to 3.07 Å [distorted icosahedron]"}, "lowest_mixture_of_other_formulas": [{"formula": "ScNi3Si2", "space_group": "C2/m", "share_of_atoms": 0.717, "formation_energy_eV_per_atom": -0.756, "structure_is_from": "Alexandria"}, {"formula": "Sc6Ni16Si7", "space_group": "Fm-3m", "share_of_atoms": 0.226, "formation_energy_eV_per_atom": -0.767, "structure_is_from": "the Materials Project"}, {"formula": "ScNi6Si4", "space_group": "P-6m2", "share_of_atoms": 0.057, "formation_energy_eV_per_atom": -0.673, "structure_is_from": "Alexandria"}], "energy_above_that_mixture_meV_per_atom": -14}, "notes_on_the_results": {"notes": ["The relaxed crystal is itself among the listed phases, one from the Materials Project, and the Materials Project or the COD lists a sample in its space group.", "No lower state came from starting with parallel or opposed spins."]}, "run_times": {"relaxation_and_ground_state": ["The learned potential PET-OMat, first guess at the structure, which DFT may not use (70 atoms): 11 s on 4 vCPUs (Intel Xeon).", "r²SCAN single point, 16 runs: from 40 s (70 atoms, 45 k-points, spin-polarised, light settings) to 4.2 min (140 atoms, 24 k-points, spin-polarised, light settings) on 16 vCPUs, summing to 25 min.", "r²SCAN relaxation (70 atoms, 45 k-points, 5 steps): 1.7 min on 16 vCPUs (Intel Xeon).", "r²SCAN single point with band energies (70 atoms, 72 k-points, bands at 71 k-points): 76 s on 16 vCPUs (AMD EPYC).", "Together these used 7.4 vCPU-hours."]}}